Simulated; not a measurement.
{"formula": "TiFeRh6", "space_group": "P4/mmm", "property": "magnetic ground state among collinear orders", "method": {"name": "r²SCAN", "program": "dft", "known_error": "On metals of V to Ni other than oxides and halides in our tests, it told rightly whether a magnet has a net moment or is an antiferromagnet in 82 of 96, made strong magnets' net moments 14% too large on average, and gave moments to 13 of 22 that have no magnetic order. Its competing phases and elements may have used any of our builds. Put on one zero, their energies agreed within 0.13 meV per atom in nine of ten, but about one magnetic run in fifty ended in another state."}, "notes": ["The moments are spins alone, and a site's is that within a sphere whose radius is about 0.4 of its atom's shortest bond.", "A label such as Rh1 counts that element's sites, in the structure's order.", "r²SCAN puts the magnetic metals Cr, Fe and Co too low in energy beside many of their compounds, so one that has been made can seem unstable, most of all where that element is among its competing phases.", "Plain r²SCAN's moments in the antiferromagnetic metals that we tested were about right where the measured ones are large, but 1 to 2 μB too high where those are about 2 μB or less. Plain r²SCAN also gives moments, small or large, to many metals that have no magnetic order."], "caution": "Some of these results are doubtful; see the notes after them.", "structure": {"cell": {"a": 5.371, "c": 3.803}, "sites": [["Ti", "1a", 0, 0, 0], ["Fe", "1c", 0.5, 0.5, 0], ["Rh", "2f", 0, 0.5, 0], ["Rh", "4k", 0.2528, 0.2528, 0.5]], "relaxed_in": "r²SCAN", "starting_structure": "a calculated one from the Alexandria database"}, "values": {"magnetic_order": "antiferromagnetic", "kind_of_order_is_decided_in_this_method": true, "net_moment_μB_per_formula_unit": 0.0, "site_moments_μB": {"Fe": [3.39, -3.39], "Rh1": [0.17, -0.17, 0.0], "Rh2": [0.15, -0.15]}, "list_of_orders": [{"order": "the ground state's order (spins opposed in none of the Fe–Fe pairs at 3.81 Å and half at 5.37 Å)", "energy_meV_per_magnetic_atom": -15.4}, {"order": "parallel spins", "energy_meV_per_magnetic_atom": 0}, {"order": "spins opposed in none of the Fe–Fe pairs at 3.81 Å and all at 5.37 Å", "energy_meV_per_magnetic_atom": 16.2}, {"order": "spins opposed in all of the Fe–Fe pairs at 3.81 Å and all at 5.37 Å", "energy_meV_per_magnetic_atom": 26}]}, "ground_state": {"method": "r²SCAN", "program": "dft", "energy_above_hull_meV_per_atom": 17}, "notes_on_the_results": {"notes": ["By their coarse meshes of k-points, the list's energies can be several meV off.", "Spins are parallel out to 3.80 Å, and opposed in half of the Fe–Fe pairs at 5.37 Å and in half at 6.58 Å. The spins form alternating (100) layers, 5.4 Å apart.", "This is the lowest state found from seven collinear starts. The list's distances and energies, per Fe, are from rougher runs with fewer k-points, on the structure relaxed from parallel spins. With the two compared states relaxed and with the full k-points, this state lies 18.3 meV per Fe below parallel spins. The list leaves out further states, from +54 up."]}}